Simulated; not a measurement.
{"defect": "interstitial O", "place": "5.2 Å into the amorphous SiO₂ from interface 2, amorphous Al₂O₃ over amorphous SiO₂", "stack": "amorphous Al₂O₃ on amorphous SiO₂", "series": ["interstitial O in a stack of amorphous Al₂O₃ on amorphous SiO₂, by its depth at interface 2, amorphous Al₂O₃ over amorphous SiO₂"], "model": "The clean cell has 235 atoms and is 11.0 × 11.0 Å in the plane. It repeats 11 Å of amorphous Al₂O₃ and 13 Å of amorphous SiO₂, with no vacuum. The periodic stack has 11 Å of amorphous Al₂O₃ and 13 Å of amorphous SiO₂, with two abrupt interfaces and no hydrogen. Both glasses were melted and quenched together, with walls to keep their cations from mixing, on the learned potential NEP89, and then annealed on the learned potential PET-MAD, while a restraint kept the layers from polarising along the normal. This one was chosen from 8 that r²SCAN relaxed, by their energies, gaps, built-in fields and odd coordinations. r²SCAN aged it by keeping whichever of 140 local disturbances lowered it, and relaxed its atoms and its period at a fixed area. It is one model of many possible local structures.", "method": "Plane-wave PAW DFT in our DFT code, with waves that fade out about a cutoff of 510 eV and end at 561, the one k-point (¼, ¼, ¼) and 0.01 eV of Gaussian smearing. The meta-GGA r²SCAN and the screened hybrid HSE06 each relaxed all the atoms, at a fixed lattice. The learned potential PET-MAD, which knows no charge, relaxed 108 starts near this site and proposed 29 forms. Rough neutral single points, and then the relaxed states' orbitals, suggested which charges could be stable with the Fermi level between about -0.5 and 7.0 eV on HSE06's scale below. No charge past ±4 was tried, nor past ±2 in a cell that differs from the clean one only by an O atom or an added H. r²SCAN relaxed the likeliest forms, and some that were built by rule, with the charge +2, +1, 0, −1 or −2. In each charge that it held, it also relaxed any new form among the lowest two that another learned potential found from those forms and 32 or more distortions. That search had two rounds, whose starts and forms are counted together, repeats included. The second had more and other distortions, and handed up to twice as many forms to r²SCAN. HSE06 relaxed the lowest of them and further starts, with the charge +2, +1, 0, −1 or −2. Each charge's lowest state was then solved again, in every functional, with a free spin and a search for lower electronic states. A charge counts only if it stays at the defect. Its periodic images are removed by this study's own solution of Komsa and Pasquarello's model, with a Gaussian charge and a fitted dipole between layers of calculated permittivity, lined up at the far atoms. As a check, HSE06 relaxed each state again in a cell of twice the area, without that search. A layer's band edges are calculated apart, in the same functional on a k-mesh, and lined up by the potential at its inner atoms. They are the bulk material's, and lack a thin layer's confinement, though a monolayer's are those of the lone sheet. A crystal's have r²SCAN's shift from spin–orbit coupling, which nothing else has, and a glass's lie in the tails of its bands. No energy has vibrations or temperature.", "known_errors": "Against 10 measured levels of dangling bonds at Si and SiC under SiO₂, HSE06 was 0.58 eV off on average (28% of the gap). That failed our check, as it did no better between like cases than predicting no change. On Si its +1/0 levels were on average 0.31 eV too low (28%), and its 0/−1 levels 0.13 eV too high (12%). On SiC those of a C adatom over a second-layer C, which may not be the measured centre, were 2.01 eV too high (62%). Against 46 measured levels of main-group defects in bulk crystals, placed in the middle of such stacks' channels, HSE06 gave a value for 43, and was 0.13 eV off on average (7% of the gap). That missed our marks, but beat predicting no change between like cases. Against 24 measured levels of transition metals placed likewise, HSE06 was 0.18 eV off on average (13% of the gap). That passed our check. Against 9 measured levels in insulators, which are less surely assigned, HSE06 gave a value for 7, and was 0.54 eV off on average (8% of the insulator's calculated gap), mostly too low. That missed our marks, but beat predicting no change between like cases. Against 36 measured valence offsets at insulators, HSE06 was 0.73 eV off on average (36% of their size), mostly too low. That missed our marks, but beat predicting no change between like cases. HSE06's isotropic hyperfine couplings were a median of 22% from 9 measured ones. That missed our marks, but beat predicting no change between like cases. A 4×4 k-mesh moved r²SCAN's formation energies of seven defects by up to 0.03 eV (about 1%) in a stack on Si that is 12 Å wide, and a Si vacancy's by 0.18 eV (about 5%) in one of 11 Å. The search for forms had one round unless the method says two, and it can miss a lower one, above all in a glass. After one round, a harder search put some charge over 0.1 eV lower in r²SCAN in 18 of 70 random defects, by 0.55 eV on average (19% of those formation energies) and up to 1.3. After two, a third round did so in 8 of 50 others, by 0.47 eV on average (23% of those formation energies) and up to 1.0. A state with fewer than two unpaired electrons had our DFT code's light search for lower electronic states, and its standard one lowered none of 180 such states. In 139 defects, VASP's r²SCAN levels on the same structures differed by 0.02 eV on average (0.8% of the first layer's HSE06 gap).", "notes": ["In charge +1 the atoms ended in different forms in HSE06 and r²SCAN, so part of their difference is one of structure.", "In HSE06's charge +1 and 0 the added atom has pushed one of the stack's own over 2 Å away. The place given is the added atom's, and the trap may lie several Å from it.", "A cell of twice the area moves HSE06's energy of charge +1 by -0.33 eV, 0 by -0.28 eV and −2 by +0.16 eV, so the values aren't converged to better than that.", "The defect may have further levels in its own layer's wider gap, since a charge whose orbital lies in the bands of amorphous Al₂O₃ can't be kept on it here."], "conventions": "Edges, levels and orbitals count from each functional's own valence edge of amorphous Al₂O₃, where that layer comes nearest to the defect. A formation energy has the Fermi level there, and exchanges atoms with O₂ molecules. Atoms keep their numbers in the clean stack. The near atoms' places count from the defect's centre, with z across the layers. Each is at its periodic image nearest that, so a bond may cross the cell's edge. An IAO charge is an atom's charge in our DFT code's intrinsic atomic orbitals. A distortion includes any shift of whole layers against each other, which so small a cell can exaggerate.", "band_edges_eV": {"HSE06": {"amorphous Al₂O₃": {"valence": 0.0, "conduction": 5.44}, "amorphous SiO₂": {"valence": -0.49, "conduction": 6.98}}, "HISS": {"amorphous Al₂O₃": {"valence": 0.0, "conduction": 6.51}, "amorphous SiO₂": {"valence": -0.52, "conduction": 8.02}}, "TASK": {"amorphous Al₂O₃": {"valence": 0.0, "conduction": 6.12}, "amorphous SiO₂": {"valence": -0.57, "conduction": 7.93}}, "r²SCAN": {"amorphous Al₂O₃": {"valence": 0.0, "conduction": 4.37}, "amorphous SiO₂": {"valence": -0.48, "conduction": 5.88}}}, "lowest held charges as the Fermi level rises through the gap of amorphous Al₂O₃": {"HSE06": ["+1", "0", "−1", "−2"], "HISS": ["+1", "0", "−1", "−2"], "TASK": ["0", "−1", "−2"], "r²SCAN": ["0", "−1", "−2"]}, "charge_transition_levels": [{"charges": "+1/0", "eV": {"HSE06": 0.37, "HISS": 0.87, "TASK": -0.42, "r²SCAN": -0.43}, "against amorphous Al₂O₃": {"in the gap": ["HSE06", "HISS"], "under the valence edge": ["TASK", "r²SCAN"]}, "in_HSE06": {"both_charges_can_be_the_lowest": true, "mass_weighted_distortion_angstrom_root_u": 2.2, "from the edges of amorphous Al₂O₃, eV": {"over_valence": 0.37, "under_conduction": 5.07}, "from the edges of amorphous SiO₂, eV": {"over_valence": 0.86, "under_conduction": 6.62}, "at the fixed atoms of charge +1": {"vertical_level_eV": 2.26, "relaxation_energy_eV": 1.89}, "eV in a cell of twice the area": 0.41}}, {"charges": "0/−1", "eV": {"HSE06": 3.75, "HISS": 4.4, "TASK": 2.45, "r²SCAN": 2.67}, "against amorphous Al₂O₃": {"in the gap": ["HSE06", "HISS", "TASK", "r²SCAN"]}, "in_HSE06": {"both_charges_can_be_the_lowest": true, "mass_weighted_distortion_angstrom_root_u": 13.3, "note": "The two charges differ in their bonds, so the distortion and any relaxation energy include that rebonding, which may have a barrier.", "from the edges of amorphous Al₂O₃, eV": {"over_valence": 3.75, "under_conduction": 1.69}, "from the edges of amorphous SiO₂, eV": {"over_valence": 4.24, "under_conduction": 3.23}, "at the fixed atoms of charge −1": {"vertical_level_eV": 0.46, "relaxation_energy_eV": 3.29}, "eV in a cell of twice the area": 3.98}}, {"charges": "−1/−2", "eV": {"HSE06": 3.87, "HISS": 4.67, "TASK": 3.1, "r²SCAN": 3.08}, "against amorphous Al₂O₃": {"in the gap": ["HSE06", "HISS", "TASK", "r²SCAN"]}, "in_HSE06": {"both_charges_can_be_the_lowest": true, "mass_weighted_distortion_angstrom_root_u": 12.1, "note": "The two charges differ in their bonds, so the distortion and any relaxation energy include that rebonding, which may have a barrier.", "from the edges of amorphous Al₂O₃, eV": {"over_valence": 3.87, "under_conduction": 1.57}, "from the edges of amorphous SiO₂, eV": {"over_valence": 4.36, "under_conduction": 3.11}, "eV in a cell of twice the area": 4.07}}], "U = E(q+1) + E(q−1) − 2E(q), in eV, by q": {"0": {"HSE06": 3.38, "HISS": 3.53, "TASK": 2.87, "r²SCAN": 3.1}, "−1": {"HSE06": 0.12, "HISS": 0.27, "TASK": 0.64, "r²SCAN": 0.41}}, "charge_states": [{"charge": "+1", "formation_energy_eV": {"HSE06": 0.64, "HISS": 0.1, "r²SCAN": 1.41}, "in_HSE06": {"net_spin_moment_mu_B": 1, "atoms": [{"atom": "O236", "bonds_angstrom": {"Si138": 1.587, "Si151": 1.645}, "bond_angles_degrees": [138.4], "iao_charge": -0.9}, {"atom": "O184", "bonds_angstrom": {"O235": 1.302, "Si138": 1.818}, "bond_angles_degrees": [115.9], "iao_charge": -0.16, "iao_charge_in_the_clean_stack": -0.93}, {"atom": "O235", "bonds_angstrom": {"O184": 1.302, "Si160": 1.779}, "bond_angles_degrees": [108.3], "iao_charge": -0.17, "iao_charge_in_the_clean_stack": -0.9}, {"atom": "Si138", "bonds_angstrom": {"O78": 1.558, "O236": 1.587, "O61": 1.596, "O184": 1.818}, "bond_angles_degrees": [101.8, 102.5, 103.7, 110.5, 116.5, 119.0], "iao_charge": 1.84, "iao_charge_in_the_clean_stack": 1.85}, {"atom": "Si151", "bonds_angstrom": {"O69": 1.575, "O233": 1.617, "O193": 1.617, "O236": 1.645}, "bond_angles_degrees": [99.4, 106.6, 107.0, 110.1, 116.2, 117.5], "iao_charge": 1.86, "iao_charge_in_the_clean_stack": 1.85}], "new_bonds_angstrom": {"Si138–O236": 1.59, "Si151–O236": 1.64, "O184–O235": 1.3}, "broken_bonds_angstrom": {"Si138–O235": 2.66, "Si151–O184": 3.44}, "largest_move_of_a_host_atom_angstrom": {"within 5 Å": 2.23, "beyond": 0.19}, "hirshfeld_spins": {"O184": 0.48, "O235": 0.44}, "hyperfine_couplings_MHz": [{"atom": "O184", "isotope": "O-17", "isotropic": -53.8, "principal_values": [-238.4, 36.7, 40.4]}, {"atom": "O235", "isotope": "O-17", "isotropic": -47.8, "principal_values": [-216.2, 34.3, 38.5]}, {"atom": "Si138", "isotope": "Si-29", "isotropic": 12.3, "principal_values": [10.6, 12.9, 13.4]}, {"atom": "Si160", "isotope": "Si-29", "isotropic": 9.3, "principal_values": [7.4, 10.0, 10.5]}], "localised_orbitals": [{"eV": 0.67, "spin": "down", "filling": 0.0, "share_on_the_near_atoms": 0.95, "largest_shares": {"O184": 0.47, "O235": 0.43}}], "included_correction_for_periodic_images_eV": 0.25, "near_atoms_angstrom": {"O236": [0.0, 0.05, 0.03], "Si138": [-0.85, -0.36, -1.25], "Si151": [0.85, -0.69, 1.22], "O193": [-0.23, -1.82, 1.65], "O78": [-2.0, 0.66, -1.49], "O233": [2.22, -1.23, 0.56], "O184": [-1.75, -1.85, -0.72], "O61": [-0.03, -0.91, -2.51], "O69": [1.17, 0.15, 2.52], "O210": [2.39, -0.22, -1.87], "O174": [1.85, 2.48, -0.66], "Si147": [1.25, 0.04, -2.95], "O215": [0.64, 1.52, -2.77], "Si145": [3.04, -1.27, -0.84], "O216": [-0.54, 3.21, -1.14], "Si165": [0.85, 2.84, -1.86], "O235": [-1.65, -2.89, -1.5], "Si160": [-1.89, -4.35, -0.52]}}, "change of HSE06's formation energy in a cell of twice the area, eV": -0.33, "higher_forms_without_the_electronic_search": {"HSE06": [{"eV_higher": 0.09, "net_spin_moment_mu_B": 1, "new_bonds_angstrom": {"Si151–O236": 1.84, "O184–O236": 1.3}, "broken_bonds_angstrom": {"Si151–O184": 2.36}}, {"eV_higher": 0.3, "net_spin_moment_mu_B": 1, "new_bonds_angstrom": {"Si138–O236": 1.66, "Si151–O236": 1.59, "O184–O233": 1.3}, "broken_bonds_angstrom": {"Si138–O184": 3.47, "Si151–O233": 2.64}}], "r²SCAN": [{"eV_higher": 0.17, "net_spin_moment_mu_B": 1, "new_bonds_angstrom": {"Si138–O236": 1.66, "Si151–O236": 1.6, "O184–O233": 1.36}, "broken_bonds_angstrom": {"Si138–O184": 3.52, "Si151–O233": 2.62}}, {"eV_higher": 0.88, "net_spin_moment_mu_B": 1, "new_bonds_angstrom": {"O184–O236": 1.35}}]}}, {"charge": "0", "formation_energy_eV": {"HSE06": 1.01, "HISS": 0.97, "r²SCAN": 0.98}, "in_HSE06": {"net_spin_moment_mu_B": 0, "atoms": [{"atom": "O236", "bonds_angstrom": {"Si138": 1.62, "Si151": 1.621}, "bond_angles_degrees": [135.6], "iao_charge": -0.92}, {"atom": "Si138", "bonds_angstrom": {"O78": 1.587, "O61": 1.619, "O236": 1.62, "O184": 1.659}, "bond_angles_degrees": [104.1, 108.9, 110.4, 110.7, 110.8, 111.8], "iao_charge": 1.84, "iao_charge_in_the_clean_stack": 1.85}, {"atom": "O235", "bonds_angstrom": {"O184": 1.441, "Si160": 1.647}, "bond_angles_degrees": [103.0], "iao_charge": -0.47, "iao_charge_in_the_clean_stack": -0.9}, {"atom": "Si151", "bonds_angstrom": {"O69": 1.588, "O193": 1.611, "O236": 1.621, "O233": 1.626}, "bond_angles_degrees": [102.2, 104.9, 107.4, 107.7, 116.8, 118.2], "iao_charge": 1.85, "iao_charge_in_the_clean_stack": 1.85}, {"atom": "O184", "bonds_angstrom": {"O235": 1.441, "Si138": 1.659}, "bond_angles_degrees": [113.6], "iao_charge": -0.49, "iao_charge_in_the_clean_stack": -0.93}], "new_bonds_angstrom": {"Si138–O236": 1.62, "Si151–O236": 1.62, "O184–O235": 1.44}, "broken_bonds_angstrom": {"Si138–O235": 2.6, "Si151–O184": 3.5}, "largest_move_of_a_host_atom_angstrom": {"within 5 Å": 2.29, "beyond": 0.2}, "localised_orbitals": [{"eV": 0.29, "spin": "both", "filling": 1.0, "share_on_the_near_atoms": 0.94, "largest_shares": {"O184": 0.43, "O235": 0.41}}], "included_correction_for_periodic_images_eV": 0.0, "near_atoms_angstrom": {"O236": [0.0, 0.0, 0.0], "Si138": [-0.93, -0.53, -1.22], "Si151": [0.84, -0.69, 1.2], "O193": [-0.19, -1.81, 1.74], "O78": [-1.89, 0.7, -1.53], "O233": [2.24, -1.23, 0.57], "O61": [-0.03, -0.93, -2.5], "O184": [-1.86, -1.82, -0.73], "O69": [1.19, 0.19, 2.47], "O210": [2.4, -0.22, -1.86], "Si147": [1.22, 0.02, -2.92], "O174": [1.88, 2.48, -0.69], "O215": [0.69, 1.54, -2.82], "Si145": [3.05, -1.26, -0.84], "O216": [-0.52, 3.23, -1.12], "Si165": [0.85, 2.83, -1.87], "O235": [-1.79, -2.94, -1.63], "Si160": [-1.9, -4.23, -0.62]}}, "change of HSE06's formation energy in a cell of twice the area, eV": -0.28, "higher_forms_without_the_electronic_search": {"r²SCAN": [{"eV_higher": 0.43, "net_spin_moment_mu_B": 0, "new_bonds_angstrom": {"Si138–O236": 1.64, "O184–O236": 1.49}, "broken_bonds_angstrom": {"Si138–O184": 2.67}}, {"eV_higher": 0.57, "net_spin_moment_mu_B": 0, "new_bonds_angstrom": {"Al3–O74": 2.06, "Al37–O190": 2.16, "Si151–O236": 1.67, "O184–O236": 1.49}, "broken_bonds_angstrom": {"Al37–O197": 3.26}}, {"eV_higher": 0.6, "net_spin_moment_mu_B": 0, "new_bonds_angstrom": {"Si138–O236": 1.63, "Si151–O236": 1.63, "O184–O235": 1.46}, "broken_bonds_angstrom": {"Si138–O235": 2.68, "Si151–O184": 3.66}}, {"eV_higher": 0.9, "net_spin_moment_mu_B": 0, "new_bonds_angstrom": {"Al3–O74": 2.07, "Al37–O190": 2.15, "O69–O236": 1.5, "Si151–O236": 1.64}, "broken_bonds_angstrom": {"Al37–O197": 3.27}}, {"eV_higher": 1.11, "net_spin_moment_mu_B": 0, "new_bonds_angstrom": {"Si134–O236": 1.65, "O174–O236": 1.51}}, {"eV_higher": 1.28, "net_spin_moment_mu_B": 0, "new_bonds_angstrom": {"Al3–O74": 2.05, "Al37–O190": 2.14, "Si165–O236": 1.65, "O174–O236": 1.48}, "broken_bonds_angstrom": {"Al37–O197": 3.25, "Si165–O174": 2.42}}, {"eV_higher": 1.77, "net_spin_moment_mu_B": 2, "new_bonds_angstrom": {"Si151–O236": 1.77}}]}}, {"charge": "−1", "formation_energy_eV": {"HSE06": 4.76, "HISS": 5.38, "r²SCAN": 3.65}, "in_HSE06": {"net_spin_moment_mu_B": 1, "atoms": [{"atom": "O236", "bonds_angstrom": {"Si151": 1.656}, "iao_charge": -0.55}, {"atom": "Al37", "bonds_angstrom": {"O101": 1.672, "O221": 1.788, "O99": 1.819, "O100": 1.851}, "bond_angles_degrees": [84.3, 93.4, 94.9, 119.2, 126.4, 127.1], "iao_charge": 1.37, "iao_charge_in_the_clean_stack": 1.35}, {"atom": "O197", "bonds_angstrom": {"Si155": 1.634, "Al27": 1.718}, "bond_angles_degrees": [161.9], "iao_charge": -0.94, "iao_charge_in_the_clean_stack": -0.89}], "new_bonds_angstrom": {"Al3–O74": 2.16, "Si151–O236": 1.66}, "broken_bonds_angstrom": {"Al37–O197": 2.92}, "largest_move_of_a_host_atom_angstrom": {"within 5 Å": 0.86, "beyond": 0.5}, "hirshfeld_spins": {"O236": 0.84}, "hyperfine_couplings_MHz": [{"atom": "O236", "isotope": "O-17", "isotropic": -42.3, "principal_values": [-317.2, 93.8, 96.4]}, {"atom": "O184", "isotope": "O-17", "isotropic": -24.2, "principal_values": [-53.9, -9.3, -9.3]}, {"atom": "Si151", "isotope": "Si-29", "isotropic": 43.9, "principal_values": [41.9, 44.9, 45.1]}, {"atom": "O69", "isotope": "O-17", "isotropic": -4.9, "principal_values": [-20.6, 2.9, 2.9]}], "localised_orbitals": [{"eV": 1.13, "spin": "down", "filling": 1.0, "share_on_the_near_atoms": 0.92, "largest_shares": {"O184": 0.28, "O236": 0.25, "O69": 0.25}}, {"eV": 1.31, "spin": "up", "filling": 1.0, "share_on_the_near_atoms": 0.86, "largest_shares": {"O184": 0.33, "O193": 0.27, "O69": 0.13, "O233": 0.06}}, {"eV": 1.32, "spin": "down", "filling": 1.0, "share_on_the_near_atoms": 0.87, "largest_shares": {"O193": 0.28, "O184": 0.26, "O69": 0.2, "O233": 0.07}}, {"eV": 1.56, "spin": "down", "filling": 1.0, "share_on_the_near_atoms": 0.97, "largest_shares": {"O236": 0.72}}, {"eV": 5.86, "spin": "down", "filling": 0.0, "share_on_the_near_atoms": 0.98, "largest_shares": {"O236": 0.8}}], "included_correction_for_periodic_images_eV": 0.25, "near_atoms_angstrom": {"O236": [-0.02, 0.74, 0.64], "O184": [0.0, -1.31, -0.41], "Si151": [0.67, -0.7, 1.09], "Si138": [-1.01, -1.36, -1.62], "O233": [2.22, -1.13, 0.6], "O78": [-2.0, -0.07, -1.63], "O193": [-0.3, -1.8, 1.93], "O69": [1.26, -0.05, 2.56], "O210": [2.25, -0.39, -1.96], "O215": [0.47, 1.38, -2.7], "Si147": [1.08, -0.09, -3.01], "O61": [-0.11, -1.19, -2.98], "O174": [1.97, 2.44, -0.8], "Si145": [2.89, -1.35, -0.84], "Si165": [0.84, 2.72, -1.89], "O216": [-0.38, 3.33, -1.06], "O235": [-1.78, -2.82, -1.61], "O101": [2.7, 1.83, 3.78], "Si155": [4.62, -1.25, 4.22], "Al37": [3.31, 2.31, 5.26], "O197": [4.18, -0.46, 5.58], "O221": [2.99, 1.56, 6.85], "O99": [3.37, 4.01, 5.9], "O100": [5.14, 2.35, 5.52], "Al27": [3.53, -0.12, 7.13]}}, "change of HSE06's formation energy in a cell of twice the area, eV": -0.05, "higher_forms_without_the_electronic_search": {"r²SCAN": [{"eV_higher": 0.31, "net_spin_moment_mu_B": 1, "new_bonds_angstrom": {"Al3–O74": 2.1, "Si138–O236": 1.68, "Si151–O236": 1.59}, "broken_bonds_angstrom": {"Al37–O197": 2.99, "Si151–O184": 4.24}}, {"eV_higher": 0.54, "net_spin_moment_mu_B": 1, "new_bonds_angstrom": {"Al3–O74": 2.18, "Si134–O236": 1.66, "Si165–O236": 1.94}, "broken_bonds_angstrom": {"Al37–O197": 2.94}}]}}, {"charge": "−2", "formation_energy_eV": {"HSE06": 8.63, "HISS": 10.05, "r²SCAN": 6.72}, "in_HSE06": {"net_spin_moment_mu_B": 0, "atoms": [{"atom": "O236", "bonds_angstrom": {"Si165": 1.605, "Si151": 1.661}, "bond_angles_degrees": [144.0], "iao_charge": -0.93}, {"atom": "Al37", "bonds_angstrom": {"O101": 1.69, "O221": 1.83, "O99": 1.833, "O100": 1.968, "O190": 2.112}, "iao_charge": 1.35, "iao_charge_in_the_clean_stack": 1.35}, {"atom": "O197", "bonds_angstrom": {"Si155": 1.631, "Al27": 1.709}, "bond_angles_degrees": [165.2], "iao_charge": -0.94, "iao_charge_in_the_clean_stack": -0.89}, {"atom": "Si165", "bonds_angstrom": {"O236": 1.605, "O174": 1.613, "O216": 1.614, "O215": 1.633}, "bond_angles_degrees": [105.3, 105.9, 108.9, 110.6, 111.0, 114.7], "iao_charge": 1.84, "iao_charge_in_the_clean_stack": 1.86}, {"atom": "O173", "bonds_angstrom": {"Si140": 1.523}, "iao_charge": -1.02, "iao_charge_in_the_clean_stack": -0.92}], "new_bonds_angstrom": {"Al3–O74": 2.06, "Al37–O190": 2.11, "Si151–O236": 1.66, "Si165–O236": 1.6}, "broken_bonds_angstrom": {"Al37–O197": 3.32, "Si165–O173": 3.19}, "largest_move_of_a_host_atom_angstrom": {"within 5 Å": 1.46, "beyond": 0.91}, "localised_orbitals": [{"eV": 1.92, "spin": "both", "filling": 1.0, "share_on_the_near_atoms": 0.89, "largest_shares": {"O184": 0.33, "O193": 0.2, "O236": 0.15, "O69": 0.14}}], "included_correction_for_periodic_images_eV": 0.71, "near_atoms_angstrom": {"O236": [0.33, 0.82, 0.41], "Si151": [0.72, -0.7, 0.95], "O184": [0.04, -1.42, -0.5], "Si165": [0.57, 1.88, -0.78], "Si138": [-0.96, -1.52, -1.71], "O193": [-0.28, -1.77, 1.82], "O215": [0.48, 1.15, -2.24], "O233": [2.27, -1.18, 0.54], "O78": [-2.04, -0.3, -1.77], "O69": [1.22, -0.08, 2.5], "Si147": [1.12, -0.17, -2.93], "O216": [-0.5, 3.06, -0.55], "O210": [2.39, -0.6, -2.07], "O174": [2.02, 2.57, -0.58], "O61": [-0.04, -1.31, -3.05], "Si145": [2.99, -1.48, -0.87], "O235": [-1.69, -3.02, -1.68], "O101": [2.7, 1.75, 3.81], "O173": [1.01, 3.83, -3.26], "O190": [1.27, 3.62, 5.05], "Si140": [2.0, 4.95, -3.57], "Si155": [4.65, -1.29, 4.27], "Al37": [3.08, 2.56, 5.24], "O197": [4.25, -0.53, 5.65], "O221": [2.94, 1.64, 6.82], "O100": [5.03, 2.38, 5.5], "Al27": [3.52, -0.04, 7.12], "O99": [3.43, 4.19, 6.0]}}, "change of HSE06's formation energy in a cell of twice the area, eV": 0.16, "higher_forms_without_the_electronic_search": {"r²SCAN": [{"eV_higher": 0.29, "net_spin_moment_mu_B": 0, "new_bonds_angstrom": {"Al3–O74": 2.08, "Al17–O190": 2.1, "Si134–O236": 1.64, "Si137–O174": 1.77, "Si141–O174": 1.78, "Si165–O236": 1.57}, "broken_bonds_angstrom": {"Al37–O197": 2.78, "Si165–O174": 3.85}}, {"eV_higher": 0.53, "net_spin_moment_mu_B": 0, "new_bonds_angstrom": {"Si134–O236": 1.65, "Si165–O236": 1.76}}, {"eV_higher": 1.49, "net_spin_moment_mu_B": 0, "new_bonds_angstrom": {"Si151–O236": 1.57}}]}}], "to_add_to_HSE06's_formation_energies_eV": {"with O from amorphous SiO₂ that is in equilibrium with the element Si": 4.29}, "HSE06's levels beyond that range, without the electronic search, eV": {"+2/+1": -1.08}, "charges_tried_and_not_held": {"r²SCAN": {"+2": "a hole lay in the stack's own filled states, wholly or in part"}}, "agreement_of_the_functionals": {"formation_energies_of_one_sign": "4 of 4"}, "run_times": ["r²SCAN relaxation in our DFT code, 28 runs (235 to 236 atoms): 40 to 597 s each on 16 vCPUs (AMD EPYC, AMD EPYC 9755, Intel Xeon).", "search of the defect's forms with the learned potential PET-MAD, 2 runs (236 atoms): 315 to 579 s each on 16 vCPUs (AMD EPYC).", "r²SCAN single point with a search for lower states in our DFT code, 6 runs (235 to 236 atoms): 67 to 209 s each on 16 vCPUs (AMD EPYC, Intel Xeon, Intel Xeon 6975P-C).", "r²SCAN rough single points on the proposed forms in our DFT code, 8 runs (236 atoms): 47 to 122 s each on 16 vCPUs (AMD EPYC, Intel Xeon, Intel Xeon 6975P-C).", "relaxations with a learned potential, and not DFT, 7 runs (236 atoms): 8 to 15 s each on one shared H100.", "HSE06 relaxation in our DFT code, 2 runs (235 to 470 atoms): 16 to 18 s each on one H200.", "HSE06 single point with a search for lower states in our DFT code (235 atoms): 25 s on one H200.", "HSE06 relaxation in our DFT code, 7 runs (236 atoms): 464 to 2,042 s each on 16 vCPUs (AMD EPYC, Intel Xeon, Intel Xeon 6975P-C).", "HSE06 single point with a search for lower states in our DFT code, 7 runs (236 atoms): 788 to 4,048 s each on 16 vCPUs (AMD EPYC, Intel Xeon, Intel Xeon 6975P-C).", "HISS single point with a search for lower states in our DFT code, 4 runs (236 atoms): 1,172 to 1,907 s each on 16 vCPUs (AMD EPYC, Intel Xeon).", "HISS single point with a search for lower states in our DFT code (235 atoms): 36 s on one H200.", "TASK single point with a search for lower states in our DFT code, 5 runs (235 to 236 atoms): 71 to 521 s each on 16 vCPUs (AMD EPYC, AMD EPYC 9755, Intel Xeon, Intel Xeon 6975P-C, Intel Xeon Platinum 8488C).", "HSE06 single point with a search for lower states in our DFT code (236 atoms): 340 s on one H100.", "HSE06 relaxation in our DFT code, 2 runs (471 atoms): 61 to 67 s each on one H100.", "HSE06 relaxation in our DFT code, 2 runs (471 atoms): 907 to 910 s each on 32 vCPUs (Intel Xeon)."]}